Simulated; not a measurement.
{"material": "amorphous SiO₂/largely crystalline HfO₂ with an oxide layer of 50% Bi and 50% Sn, at 3.6×10¹⁴ cations/cm²", "family": "thinner and thicker dipole layers between amorphous silica and largely crystalline hafnia", "design": {"dopant": "Bi", "codopant": "Sn", "share": 50, "cations": 4}, "added_cations_1e14_per_cm2": {"Bi": 1.81, "Sn": 1.81}, "method": "Learned potentials made this structure. NEP89 quenched the two films, and PET-MAD relaxed them, and then, with every mass set to 25 u, melted the middle of the stack at 5000 K, held it at 3200 K for 4.5 ps, cooled it to 1400 K in 9 ps and then to 100 K, and relaxed it. r²SCAN at 500 eV (PAW, Γ point, dipole correction) then relaxed it for up to 12 steps, towards 0.12 eV/Å. Atoms tagged 0 stayed where the potentials put them, and those tagged 2 moved as one body. The undoped stacks' and crystalline oxides' values were calculated beforehand in the DFT code, with the same PAW files. A threshold shift is the vacuum step of a blank, which is the same stack with a layer of HfO₂, less this stack's. The blank's layer has as many cations as this one. What HSE06 adds to the blank is taken from a blank with eight. No cell was tested for whether bonds still join the silica to the hafnia.", "check_against_measurements": "At this dose the method failed its check. With La, Al and Y, mean shifts from the blank were 0.165 V off, where predicting no shift gives 0.166, though the three came out in the measured order. From the stack with no layer, which wasn't the check's zero, they were 0.05 V off. The measured values were interpolated or scaled from other doses, and the other elements and quantities are unchecked at this one. No measured shift was compared for Bi. No measured shift was compared for Sn.", "limits": "There is no silicon channel, gate metal or fixed charge, and the layer was put at the interface by hand. The potentials have no explicit long-range electrostatics. PET-MAD's energies favour large dipoles more than r²SCAN's do, so it probably exaggerates differences between layers. The slab's free faces can set its gap. The melt's height is fixed by an assumed volume for each oxide, which the added thickness mostly repeats.", "note": "This is one small glass. Its step scatters from glass to glass by 0.6 to 1.2 V, depending on the layer, so only the mean of many is a prediction. A state's shares are as the DFT code divides it among the atoms, and another division would give other shares.", "zero_of_the_shifts": "The blank only adds HfO₂ to HfO₂, which should shift nothing, yet its vacuum step lies 0.21 ± 0.05 V from that of the stack with no layer, for an unknown cause. So the zero of these shifts is unsure by about that much, and those from the blank were mostly more negative than the measured ones. This layer's mean shift is negative from the blank and positive from the stack with no layer, so the calculation doesn't show which way it moves a threshold.", "threshold_shift_of_all_cells_V": {"mean": -0.192, "standard_error": 0.061, "cells": 123, "mean_from_the_stack_with_no_layer": 0.01}, "r2SCAN": {"vacuum_step_hafnia_less_silica_eV": -1.399, "slab_gap_eV": 2.985, "highest_filled_state_shares": {"O": 0.78, "Si": 0.0, "Hf": 0.04, "Sn": 0.0, "Bi": 0.17}, "lowest_empty_state_shares": {"O": 0.57, "Si": 0.02, "Hf": 0.06, "Sn": 0.35, "Bi": 0.01}, "threshold_shift_V": 0.071, "largest_force_left_eV_per_angstrom": 0.096, "dopants": {"Bi": {"effective_coordination_number": 4.19, "oxygen_bond_angstrom": 2.208, "share_of_its_oxygens_on_Si": 0.0, "share_of_its_oxygens_on_Hf": 1.0}, "Sn": {"effective_coordination_number": 4.42, "oxygen_bond_angstrom": 1.988, "share_of_its_oxygens_on_Si": 0.38, "share_of_its_oxygens_on_Hf": 0.62}}, "Si_O_Si_bridges": 45, "oxygens_on_one_Si": 6, "O_O_bonds": 0}, "structure_from_the_learned_potentials": {"cell_angstrom": [10.5, 10.5, 28.0], "elements": "O Si O O Si O O O Si O O O Si Si O O Si O O Si Si Si O O O O O O O Si Si O O Si O Si Si O Si O O O O O O O Si O O Si O Si O Si O Si O O O Si O O O Si O O Si Si O O O O O O Hf O O Hf O Hf O Hf O O Hf O O O O O O Hf O O Hf Hf O O Hf O Hf O O O O O O Hf Hf Hf O Hf O Hf Hf O Hf O O O O Hf O O O Hf Hf O O Hf O O O Hf O O Hf O O O Hf O O O O Sn Bi O O O Sn O O O Bi", "tags": "11101001111001111000000001101101110011010000100011111010011010010000101122212222121121212211212111112211211111222112112211221221122212111222122111111111111", "positions_angstrom": [[8.862, 6.56, 11.923], [6.724, 8.22, 13.821], [5.855, 6.016, 9.187], [5.727, 4.44, 7.344], [1.534, 8.207, 11.514], [9.86, 3.636, 5.944], [4.069, 10.345, 7.683], [7.192, 7.696, 10.136], [1.601, 5.385, 12.104], [6.897, 3.833, 9.702], [4.573, 7.91, 10.159], [3.89, 1.062, 5.34], [5.192, 7.603, 6.128], [6.032, 0.932, 10.999], [1.177, 5.182, 10.511], [3.173, 5.89, 9.189], [1.609, 6.26, 9.338], [2.062, 2.992, 5.693], [9.553, 6.292, 6.102], [6.739, 4.906, 8.502], [4.602, 10.347, 6.138], [10.162, 10.208, 6.57], [0.714, 2.523, 7.88], [4.682, 3.587, 5.256], [3.867, 2.398, 7.599], [6.194, 9.835, 11.1], [8.97, 3.931, 11.312], [0.279, 1.008, 5.773], [8.965, 2.338, 9.203], [8.354, 8.519, 9.389], [3.622, 2.554, 5.979], [0.251, 8.362, 12.507], [5.038, 1.341, 12.194], [5.932, 8.242, 10.997], [6.201, 0.14, 6.305], [4.479, 6.776, 8.972], [9.199, 8.163, 12.109], [0.58, 1.183, 10.268], [4.22, 1.172, 8.625], [3.095, 1.083, 9.792], [7.399, 4.626, 5.368], [4.439, 8.884, 5.43], [8.222, 4.952, 7.815], [5.248, 6.187, 5.334], [5.591, 1.306, 9.465], [1.017, 6.368, 7.81], [5.783, 4.693, 5.752], [9.318, 7.638, 8.438], [0.215, 5.097, 12.934], [9.163, 5.065, 12.453], [2.207, 9.658, 11.362], [1.999, 0.724, 10.922], [8.213, 8.679, 13.261], [8.778, 4.847, 6.269], [7.427, 1.761, 11.255], [7.301, 9.563, 6.808], [8.658, 9.953, 6.029], [2.257, 6.893, 12.202], [3.292, 10.48, 14.672], [10.303, 7.266, 7.194], [8.231, 4.581, 13.709], [10.142, 0.188, 8.124], [4.367, 7.405, 7.499], [8.068, 2.972, 10.378], [7.586, 9.566, 8.41], [0.325, 8.695, 6.54], [10.347, 1.604, 8.892], [0.586, 2.57, 6.265], [5.262, 5.498, 16.921], [6.732, 8.081, 6.405], [9.167, 9.027, 10.701], [1.275, 7.72, 9.979], [8.776, 9.53, 20.729], [5.276, 6.807, 20.929], [1.777, 8.281, 22.314], [0.284, 8.3, 18.646], [3.518, 1.885, 22.738], [0.023, 0.445, 21.208], [5.27, 4.278, 20.732], [0.023, 5.694, 21.215], [8.842, 5.538, 16.958], [5.279, 8.28, 22.319], [7.038, 5.413, 18.916], [1.35, 0.161, 16.851], [7.024, 0.443, 21.216], [5.482, 0.177, 16.95], [7.022, 1.883, 22.743], [5.43, 2.814, 17.107], [0.026, 9.576, 22.682], [1.774, 6.806, 20.926], [8.622, 8.018, 17.374], [8.779, 4.144, 18.482], [1.773, 1.557, 20.922], [3.237, 8.79, 17.55], [8.77, 3.03, 22.319], [1.72, 9.732, 18.64], [3.484, 0.248, 19.129], [6.848, 7.188, 15.057], [7.016, 1.514, 17.321], [3.278, 3.138, 18.352], [1.771, 3.029, 22.316], [7.03, 9.576, 22.692], [3.612, 7.416, 15.063], [8.859, 0.44, 17.078], [3.526, 7.137, 22.738], [8.513, 2.941, 16.614], [3.567, 5.446, 19.156], [5.244, 4.225, 18.568], [0.005, 1.722, 16.623], [7.037, 6.68, 16.987], [0.023, 1.882, 22.739], [3.524, 5.694, 21.213], [8.775, 6.807, 20.928], [2.267, 2.653, 13.853], [1.796, 4.427, 18.633], [8.773, 1.56, 20.926], [2.524, 8.909, 15.672], [0.154, 3.09, 18.137], [3.528, 9.579, 22.69], [0.028, 7.134, 22.743], [0.018, 0.318, 19.13], [8.94, 9.584, 18.571], [5.282, 9.528, 20.733], [5.274, 1.556, 20.929], [6.05, 7.902, 18.144], [8.777, 8.28, 22.316], [7.024, 5.692, 21.217], [7.219, 2.85, 18.837], [5.965, 9.535, 14.295], [3.524, 0.443, 21.212], [7.014, 4.325, 22.693], [1.78, 9.528, 20.729], [2.582, 4.369, 12.889], [5.27, 3.031, 22.318], [7.051, 0.035, 18.997], [10.074, 2.002, 14.607], [5.132, 9.52, 18.514], [8.765, 4.28, 20.735], [7.028, 7.133, 22.744], [1.771, 4.278, 20.732], [10.434, 6.882, 17.258], [0.016, 4.325, 22.689], [3.519, 4.328, 22.69], [1.701, 2.689, 15.805], [6.805, 1.635, 14.956], [5.106, 0.748, 14.081], [3.52, 5.499, 15.642], [1.714, 5.646, 17.014], [10.461, 5.519, 19.063], [4.084, 2.46, 14.585], [8.31, 2.843, 14.6], [0.785, 7.971, 15.839], [5.944, 7.606, 12.491], [2.065, 1.526, 12.308], [3.561, 1.665, 16.815]]}, "structure_after_r2SCAN": {"cell_angstrom": [10.5, 10.5, 28.0], "elements": "O Si O O Si O O O Si O O O Si Si O O Si O O Si Si Si O O O O O O O Si Si O O Si O Si Si O Si O O O O O O O Si O O Si O Si O Si O Si O O O Si O O O Si O O Si Si O O O O O O Hf O O Hf O Hf O Hf O O Hf O O O O O O Hf O O Hf Hf O O Hf O Hf O O O O O O Hf Hf Hf O Hf O Hf Hf O Hf O O O O Hf O O O Hf Hf O O Hf O O O Hf O O Hf O O O Hf O O O O Sn Bi O O O Sn O O O Bi", "tags": "11101001111001111000000001101101110011010000100011111010011010010000101122212222121121212211212111112211211111222112112211221221122212111222122111111111111", "positions_angstrom": [[8.994, 6.741, 11.686], [6.766, 8.634, 13.696], [5.905, 6.084, 9.142], [5.727, 4.44, 7.344], [1.618, 8.306, 11.476], [9.86, 3.636, 5.944], [4.069, 10.345, 7.683], [7.187, 7.814, 10.196], [1.648, 5.481, 12.062], [6.919, 3.893, 9.742], [4.561, 7.933, 10.14], [3.89, 1.062, 5.34], [5.192, 7.603, 6.128], [6.042, 1.099, 10.956], [1.153, 5.288, 10.493], [3.187, 5.876, 9.187], [1.637, 6.323, 9.319], [2.062, 2.992, 5.693], [9.553, 6.292, 6.102], [6.739, 4.906, 8.502], [4.602, 10.347, 6.138], [10.162, 10.208, 6.57], [0.714, 2.523, 7.88], [4.682, 3.587, 5.256], [3.867, 2.398, 7.599], [6.084, 9.995, 11.01], [9.052, 4.022, 11.266], [0.279, 1.008, 5.773], [8.985, 2.387, 9.173], [8.364, 8.547, 9.373], [3.622, 2.554, 5.979], [0.312, 8.495, 12.426], [5.117, 1.64, 12.155], [5.886, 8.399, 10.965], [6.201, 0.14, 6.305], [4.479, 6.776, 8.972], [9.279, 8.335, 11.978], [0.581, 1.183, 10.257], [4.22, 1.172, 8.625], [3.112, 1.11, 9.79], [7.399, 4.626, 5.368], [4.439, 8.884, 5.43], [8.222, 4.952, 7.815], [5.248, 6.187, 5.334], [5.604, 1.434, 9.414], [1.017, 6.368, 7.81], [5.783, 4.693, 5.752], [9.318, 7.638, 8.438], [0.252, 5.272, 12.893], [9.243, 5.278, 12.284], [2.291, 9.76, 11.403], [2.015, 0.812, 10.93], [8.267, 8.89, 13.077], [8.778, 4.847, 6.269], [7.503, 1.81, 11.219], [7.301, 9.563, 6.808], [8.658, 9.953, 6.029], [2.312, 6.985, 12.178], [3.387, 11.239, 14.487], [10.303, 7.266, 7.194], [8.242, 4.947, 13.53], [10.142, 0.188, 8.124], [4.367, 7.405, 7.499], [8.128, 3.038, 10.364], [7.586, 9.566, 8.41], [0.325, 8.695, 6.54], [10.347, 1.604, 8.892], [0.586, 2.57, 6.265], [5.392, 6.253, 16.78], [6.732, 8.081, 6.405], [9.231, 9.177, 10.578], [1.396, 7.816, 9.93], [8.996, 10.39, 20.541], [5.496, 7.667, 20.74], [1.997, 9.141, 22.126], [0.482, 9.082, 18.448], [3.738, 2.745, 22.55], [0.243, 1.305, 21.02], [5.489, 5.138, 20.544], [0.243, 6.554, 21.027], [9.052, 6.268, 16.787], [5.498, 9.14, 22.131], [7.241, 6.197, 18.745], [1.551, 0.803, 16.663], [7.244, 1.303, 21.027], [5.705, 0.909, 16.698], [7.242, 2.743, 22.555], [5.667, 3.559, 17.016], [0.246, 10.436, 22.493], [1.994, 7.666, 20.738], [8.805, 8.747, 17.232], [9.033, 4.902, 18.315], [1.993, 2.417, 20.734], [3.457, 9.549, 17.379], [8.99, 3.89, 22.131], [1.947, 10.467, 18.471], [3.703, 1.043, 18.947], [6.907, 7.694, 14.983], [7.268, 2.265, 17.168], [3.516, 3.96, 18.242], [1.99, 3.889, 22.127], [7.249, 10.436, 22.503], [3.752, 8.157, 14.858], [9.075, 1.133, 16.907], [3.746, 7.997, 22.55], [8.816, 3.627, 16.436], [3.76, 6.301, 18.972], [5.413, 5.039, 18.412], [0.267, 2.406, 16.598], [7.226, 7.391, 16.907], [0.243, 2.742, 22.551], [3.744, 6.554, 21.025], [8.995, 7.667, 20.739], [2.491, 2.769, 13.807], [2.019, 5.256, 18.445], [8.993, 2.42, 20.738], [2.668, 9.634, 15.512], [0.392, 3.879, 18.036], [3.748, 10.439, 22.502], [0.247, 7.994, 22.554], [0.257, 1.136, 18.905], [9.162, 10.333, 18.398], [5.501, 10.388, 20.545], [5.494, 2.416, 20.741], [6.245, 8.686, 17.999], [8.997, 9.14, 22.128], [7.243, 6.552, 21.028], [7.53, 3.607, 18.67], [6.146, 10.046, 14.104], [3.743, 1.303, 21.024], [7.234, 5.185, 22.505], [2.0, 10.388, 20.54], [2.655, 4.465, 12.771], [5.49, 3.891, 22.13], [7.249, 0.828, 18.801], [10.393, 2.454, 14.526], [5.346, 10.308, 18.328], [8.985, 5.14, 20.547], [7.248, 7.993, 22.556], [1.991, 5.138, 20.544], [10.611, 7.639, 17.064], [0.236, 5.185, 22.501], [3.739, 5.188, 22.502], [1.934, 3.316, 15.718], [7.102, 2.184, 14.879], [5.383, 1.318, 14.101], [3.718, 6.216, 15.39], [1.945, 6.392, 16.769], [10.705, 6.351, 18.868], [4.38, 3.041, 14.513], [8.644, 3.294, 14.45], [0.943, 8.708, 15.637], [5.889, 7.897, 12.508], [2.047, 1.712, 12.24], [3.817, 2.44, 16.75]]}, "run_times": ["melt and quench of 2 cells with the learned potential PET-MAD, 64 runs (155 atoms): 1,879 to 5,284 s each on 4 vCPUs (AMD EPYC, Intel Xeon).", "r²SCAN relaxation, 128 runs (155 atoms): 81 to 1,087 s each on 16 vCPUs (AMD EPYC, Intel Xeon).", "HSE06 single point, 4 runs (155 atoms): 502 to 830 s each on 16 vCPUs (AMD EPYC, Intel Xeon)."]}